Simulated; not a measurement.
{"formula": "Bi3PdO7", "space_group": "C222_1", "property": "orbital make-up of the electronic states", "method": {"name": "r²SCAN, with Löwdin's projections of the states", "program": "our DFT code", "known_error": "In our tests on 61 crystals, our DFT code and VASP agreed within 0.05 eV on a centre and 1 point on a share nine times in ten, but another choice of orbitals often changes a share by 10 to 60% of itself, and typically moves a centre by 0.1 eV, or by 0.3 for an early metal's d and 0.7 for a metal's p."}, "notes": ["Our DFT code projects the states on free atoms' orbitals, made orthogonal by Löwdin's method, and our own script averages over energy, so counts and shares are approximate.", "A shell's centre is the mean energy of the middle 80% of its filled states, over all its element's atoms, and its marks are the means around their 10% and 90% points. Its count includes its share of the bonds, so a formally empty shell has one too.", "What a shell has below the lowest energy that is counted, as in the 2s bands of N, O and F, is left out, so its count can be short.", "Energies are from the Fermi level, and states are counted down to −12 eV, or −17 for Bi 6s. A shell may have gaps between its marks, so its centre is a mean and needn't be a level. Weight in a distant band can pull a mark far out, and the centre too.", "Densities of states are of both spins, and are converged to about 5%, except beside narrow peaks and in dips. Those at the Fermi level are averaged over about 0.1 eV, so beside a steep edge they take in its tail.", "The rest of the states lies in shells that aren't named, such as most elements' outer s, or in no orbital, as between the atoms. Most metals' empty p shells aren't projected on, so their neighbours' counts and shares take in part of that weight.", "These states are calculated without spin–orbit coupling, which would split Bi 6p."], "structure": {"cell": {"a": 7.778, "b": 10.531, "c": 7.53}, "sites": [["Bi", "4a", 0.0348, 0, 0], ["Bi", "8c", 0.2335, 0.2683, 0.7585], ["Pd", "4a", 0.4986, 0, 0], ["O", "4b", 0, 0.1368, 0.25], ["O", "4b", 0, 0.5684, 0.25], ["O", "4b", 0, 0.8546, 0.25], ["O", "8c", 0.1822, 0.369, 0.0334], ["O", "8c", 0.2013, 0.3777, 0.4699]], "relaxed_in": "r²SCAN", "starting_structure": "a calculated one from the Alexandria database"}, "values": {"filled_shells": {"Bi 6s": {"electrons_per_atom": 1.7, "centre_eV": -8.96, "lower_mark_eV": -10.8, "upper_mark_eV": -1.0}, "Bi 6p": {"electrons_per_atom": 1.2, "centre_eV": -4.54, "lower_mark_eV": -6.3, "upper_mark_eV": -2.4}, "Pd 4d": {"electrons_per_atom": 7.9, "centre_eV": -4.32, "lower_mark_eV": -6.6, "upper_mark_eV": -1.5}, "O 2p": {"electrons_per_atom": 4.9, "centre_eV": -3.48, "lower_mark_eV": -6.6, "upper_mark_eV": -1.3}}, "states_at_the_fermi_level_per_eV_per_atom": 0.42, "mean_states_per_eV_per_atom_in_ranges_from_the_fermi_level": {"−1.5 to 0 eV": 0.33, "−0.3 to 0 eV": 0.39, "0 to 0.3 eV": 0.3, "0 to 1.5 eV": 0.17}, "shares_at_the_fermi_level_percent": {"O 2p": 65, "Bi 6s": 18, "Pd 4d": 11, "Bi 6p": 2, "the rest": 4}, "states_at_the_fermi_level_per_eV_per_atom_of_its_element": {"Bi 6s": 0.28, "Bi 6p": 0.028, "Pd 4d": 0.5, "O 2p": 0.43}}, "ground_state": {"method": "r²SCAN", "program": "our DFT code", "energy_above_hull_meV_per_atom": 62, "magnetic_order": "none"}, "notes_on_the_results": {"notes": ["Within 1.5 eV of the Fermi level the density of states, per eV and atom and averaged over about 0.1 eV, is highest (0.57) at the lower end of that range. Within 1.5 eV of the Fermi level it is lowest (0.021) at +0.40 eV."]}, "run_times": {"this_property": ["Our DFT code, r²SCAN single point with density of states (22 atoms, 180 k-points, 1,089-point k-mesh for the density of states): 93 s on 16 vCPUs (AMD EPYC)."]}}